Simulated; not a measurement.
{"formula": "NiAl2O4", "space_group": "Imma", "property": "band gap and magnetic moments under pressure", "method": {"name": "r²SCAN+U (U = 2.4 eV on Ni), from cells of slightly less and more volume with the shape and atoms relaxed, at 0 K", "program": "dft", "known_error": "In our tests of r²SCAN on nine mostly stiff crystals without moments, the gap's dE/d ln V was on average 1.0 eV from the measured one and its dE/dP 7 meV per GPa, though a soft crystal's error per GPa can be many times that, and those tests say nothing of a magnet's slopes."}, "notes": ["The remaining notes are on the crystal's structure and ground state.", "In our tests on oxides of divalent Mn or Ni, the gap in r²SCAN with a U was mostly too narrow, by up to 1.8 eV.", "r²SCAN+U can choose the wrong magnetic order, or give one to a crystal that really has none."], "caution": "Some of these results are doubtful; see the notes after them.", "values": {"gap_slope_with_pressure_meV_per_GPa": -3.2, "gap_slope_with_log_volume_eV": 0.67, "least_direct_gap_slope_with_log_volume_eV": 0.71, "log_moment_slope_with_log_volume": 0.06, "hydrostatic_bulk_modulus_GPa": 207}, "structure": {"cell": {"a": 5.689, "b": 5.861, "c": 7.936}, "sites": [["Ni", "4e", 0, 0.25, 0.6344], ["Al", "4a", 0, 0, 0], ["Al", "4c", 0.25, 0.25, 0.25], ["O", "8h", 0, 0.0358, 0.2382], ["O", "8i", 0.2214, 0.25, 0.0096]], "relaxed_in": "r²SCAN+U (U = 2.4 eV on Ni)", "starting_structure": "a calculated one from the Materials Project"}, "ground_state": {"method": "r²SCAN+U", "program": "dft", "energy_above_hull_meV_per_atom": 60, "band_gap_eV": 2.99, "magnetic_order": "antiferromagnetic"}, "notes_on_the_results": {"notes": ["With 2% less and more volume (steps of 0.02 in ln V), and the shape and atoms relaxed, in the same magnetic order, the pressure changes by +4.29 and −3.98 GPa, which is a bulk modulus of 207 GPa. Each 1% of volume changes a by 0.32%, b by 0.22% and c by 0.46%.", "The r²SCAN+U gap changes by −15 meV when squeezed and by +12 meV when stretched, so dE/d ln V is 0.67 eV and dE/dP is −3.2 meV per GPa.", "The least direct gap changes by −16 meV when squeezed and by +13 meV when stretched, so its dE/d ln V is 0.71 eV and its dE/dP is −3.4 meV per GPa.", "The integral of the spin density's size, which is 0.29 μB per atom, changes by −0.13% when squeezed and by +0.11% when stretched, so d ln m/d ln V is 0.06.", "A slope of under 1 eV in the volume is within the method's error, so even its sign is unsure.", "The remaining notes are on the crystal's structure and ground state.", "The crystal's relaxation began in space group Fd-3m with 14 atoms in the primitive cell, and didn't keep that symmetry.", "The crystal lies 60 meV per atom above another structure of this formula, one from OQMD in space group P4_122."]}, "run_times": {"this_property": ["r²SCAN+U relaxation in a fixed cell, 8 runs (28 atoms, 150 k-points, spin-polarised): from 60 s (2 steps) to 2.2 min (4 steps) on 16 vCPUs, summing to 12 min.", "r²SCAN+U single point with band energies, 3 runs (28 atoms, 150 k-points, bands at 49 k-points, spin-polarised): 33 to 40 s each on 16 vCPUs (AMD EPYC), summing to 1.8 min.", "Together these used 3.6 vCPU-hours."]}}